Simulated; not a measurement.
{"formula": "LaSc3S6", "space_group": "P2_1/m", "property": "phonon spectrum", "method": {"name": "harmonic phonons by finite displacements in r²SCAN", "program": "The DFT code for the forces and phonopy 4.13 for the interpolation, with our own scripts for the force constants and sums", "known_error": "In our tests of r²SCAN on insulators without moments, the highest optical frequency at Γ, without any longitudinal shift, was typically 1.3% from the measured one (91 crystals) and the entropy at 298 K 1.2% (62), with nine in ten within about 6 and 4%, but one soft polar mode was 30% too low."}, "notes": ["The force constants are from frozen waves at 8 distinct wavevectors, on a superlattice that is at least 7 Å across.", "The LO–TO splitting is from Born charges and ε∞ found by perturbation theory with r²SCAN.", "The optical frequencies at Γ are without the shift of the longitudinal modes.", "On a superlattice under 10 Å across the displacements may be off by 5% or more, since it has few of the long waves on which they rest.", "The sums over the modes are given whether or not the crystal survives to each temperature, and leave out anharmonicity and thermal expansion.", "An instability between the calculated wavevectors could be missed, as could a weak one to a uniform strain.", "The Debye temperature is that of a Debye spectrum with the same mean frequency, and can lie far from the usual one, which rests on the sound waves.", "The dispersion's lines are in the reciprocal axes of the conventional cell, and run from Γ up to the wave that doubles the primitive cell. A point with * is interpolated, which is least sure for the lowest branches, and can make a real mode imaginary. At ζ = 0 the longitudinal modes have their shift for that direction. On a superlattice under 10 Å across, a low mode with * can be off by half or more, as one was in our test of HfVGe.", "Wavevectors q are in the reciprocal axes of the conventional cell."], "values": {"has_imaginary_modes": false, "highest_frequency_cm-1": 392, "optical_frequencies_at_gamma_cm-1": [75, 85, 86, 90, 98, 98, 104, 104, 105, 115, 124, 128, 140, 140, 151, 162, 171, 176, 182, 185, 189, 195, 196, 205, 205, 211, 213, 220, 224, 227, 232, 234, 234, 237, 239, 240, 247, 248, 250, 253, 261, 262, 265, 267, 271, 272, 278, 288, 306, 312, 312, 322, 328, 341, 352, 354, 364], "highest_longitudinal_frequency_at_gamma_cm-1": 392, "frequencies_at_zone_boundary_cm-1": {"q = (1/2, 0, 0)": [38, 41, 58, 61, 68, 83, 85, 100, 100, 105, 106, 112, 114, 119, 127, 127, 141, 149, 158, 164, 170, 181, 185, 197, 198, 203, 206, 210, 210, 224, 225, 227, 228, 229, 234, 234, 237, 240, 240, 247, 249, 250, 261, 262, 264, 265, 268, 273, 283, 284, 296, 303, 310, 319, 327, 337, 349, 355, 365, 377], "q = (0, 0, 1/2)": [46, 52, 56, 57, 84, 86, 88, 88, 103, 104, 109, 113, 113, 118, 120, 124, 125, 148, 165, 167, 171, 187, 190, 197, 198, 206, 208, 211, 216, 218, 223, 227, 229, 231, 232, 233, 234, 240, 241, 242, 248, 249, 261, 263, 263, 265, 266, 268, 290, 291, 294, 306, 308, 317, 335, 337, 341, 345, 374, 387], "q = (1/2, 0, 1/2)": [58, 59, 60, 66, 73, 80, 84, 90, 97, 104, 104, 108, 115, 121, 124, 125, 142, 148, 155, 159, 177, 183, 190, 195, 198, 198, 207, 210, 211, 216, 224, 228, 228, 232, 234, 234, 237, 240, 243, 244, 248, 249, 261, 262, 265, 266, 267, 283, 283, 293, 300, 300, 310, 313, 323, 331, 347, 359, 371, 376], "q = (0, 1/2, 0)": [88, 88, 96, 96, 125, 125, 126, 126, 134, 134, 141, 141, 143, 143, 146, 146, 166, 166, 176, 176, 184, 184, 196, 196, 201, 201, 218, 218, 220, 220, 229, 229, 234, 234, 239, 239, 248, 248, 252, 252, 260, 260, 265, 265, 277, 277, 279, 279, 286, 286, 293, 293, 302, 302, 312, 312, 319, 319, 334, 334], "q = (0, 1/2, 1/2)": [88, 88, 96, 96, 121, 121, 126, 126, 133, 133, 137, 137, 145, 145, 155, 155, 166, 166, 170, 170, 187, 187, 197, 197, 202, 202, 217, 217, 222, 222, 227, 227, 236, 236, 243, 243, 246, 246, 250, 250, 256, 256, 268, 268, 277, 277, 281, 281, 285, 285, 291, 291, 300, 300, 310, 310, 322, 322, 334, 334], "q = (1/2, 1/2, 1/2)": [89, 89, 95, 95, 123, 123, 126, 126, 129, 129, 138, 138, 149, 149, 150, 150, 164, 164, 167, 167, 194, 194, 198, 198, 202, 202, 214, 214, 224, 224, 228, 228, 240, 240, 243, 243, 245, 245, 252, 252, 254, 254, 262, 262, 276, 276, 279, 279, 288, 288, 290, 290, 300, 300, 311, 311, 322, 322, 335, 335], "q = (1/2, 1/2, 0)": [90, 90, 95, 95, 124, 124, 128, 128, 133, 133, 138, 138, 146, 146, 154, 154, 158, 158, 168, 168, 194, 194, 194, 194, 202, 202, 217, 217, 224, 224, 227, 227, 234, 234, 244, 244, 245, 245, 252, 252, 258, 258, 260, 260, 276, 276, 283, 283, 286, 286, 290, 290, 301, 301, 313, 313, 321, 321, 333, 333]}, "dispersion_cm-1": {"(ζ, 0, 0)": {"ζ = 0": [0, 0, 0, 75, 85, 86, 90, 98, 98, 104, 105, 105, 115, 124, 128, 139, 140, 151, 164, 171, 178, 182, 189, 190, 196, 200, 205, 206, 211, 213, 222, 224, 227, 232, 234, 234, 239, 240, 243, 248, 249, 250, 253, 262, 265, 267, 269, 272, 278, 287, 306, 311, 312, 322, 322, 329, 352, 353, 364, 376], "ζ = 1/4*": [24, 25, 48, 69, 74, 82, 85, 99, 99, 102, 108, 109, 115, 125, 127, 132, 145, 153, 156, 169, 172, 179, 185, 197, 199, 201, 205, 211, 211, 217, 223, 224, 227, 231, 234, 236, 237, 240, 241, 248, 248, 252, 259, 261, 264, 265, 268, 273, 281, 285, 300, 307, 314, 319, 324, 334, 349, 357, 364, 377], "ζ = 1/2": [38, 41, 58, 61, 68, 83, 85, 100, 100, 105, 106, 112, 114, 119, 127, 127, 141, 149, 158, 164, 170, 181, 185, 197, 198, 203, 206, 210, 210, 224, 225, 227, 228, 229, 234, 234, 237, 240, 240, 247, 249, 250, 261, 262, 264, 265, 268, 273, 283, 284, 296, 303, 310, 319, 327, 337, 349, 355, 365, 377]}, "(0, ζ, 0)": {"ζ = 0": [0, 0, 0, 76, 85, 86, 90, 98, 98, 104, 104, 105, 115, 124, 128, 139, 140, 151, 162, 171, 176, 182, 185, 189, 195, 203, 205, 205, 211, 213, 220, 227, 228, 233, 234, 237, 239, 240, 246, 247, 250, 253, 255, 261, 262, 267, 271, 272, 278, 288, 306, 312, 312, 322, 328, 341, 352, 354, 364, 377], "ζ = 1/4*": [62, 69, 89, 97, 100, 107, 112, 120, 123, 125, 128, 136, 139, 140, 145, 150, 159, 169, 170, 173, 177, 183, 188, 188, 196, 198, 205, 208, 215, 217, 222, 229, 231, 233, 237, 237, 245, 248, 251, 256, 258, 262, 265, 265, 267, 271, 273, 286, 286, 290, 292, 296, 301, 307, 308, 323, 330, 331, 339, 363], "ζ = 1/2": [88, 88, 96, 96, 125, 125, 126, 126, 134, 134, 141, 141, 143, 143, 146, 146, 166, 166, 176, 176, 184, 184, 196, 196, 201, 201, 218, 218, 220, 220, 229, 229, 234, 234, 239, 239, 248, 248, 252, 252, 260, 260, 265, 265, 277, 277, 279, 279, 286, 286, 293, 293, 302, 302, 312, 312, 319, 319, 334, 334]}, "(0, 0, ζ)": {"ζ = 0": [0, 0, 0, 75, 85, 86, 90, 98, 98, 104, 104, 105, 115, 124, 128, 139, 140, 151, 163, 171, 180, 182, 187, 189, 196, 202, 205, 211, 212, 213, 221, 224, 227, 232, 234, 234, 239, 239, 240, 248, 250, 253, 254, 262, 265, 267, 269, 272, 278, 287, 305, 306, 312, 322, 325, 335, 341, 352, 364, 392], "ζ = 1/4*": [26, 29, 50, 71, 74, 83, 88, 93, 101, 103, 108, 110, 116, 117, 126, 133, 142, 146, 160, 167, 178, 181, 188, 195, 197, 204, 210, 211, 211, 216, 224, 224, 227, 232, 234, 234, 237, 240, 241, 244, 248, 250, 259, 261, 265, 266, 268, 270, 283, 289, 298, 309, 310, 320, 330, 336, 339, 350, 369, 390], "ζ = 1/2": [46, 52, 56, 57, 84, 86, 88, 88, 103, 104, 109, 113, 113, 118, 120, 124, 125, 148, 165, 167, 171, 187, 190, 197, 198, 206, 208, 211, 216, 218, 223, 227, 229, 231, 232, 233, 234, 240, 241, 242, 248, 249, 261, 263, 263, 265, 266, 268, 290, 291, 294, 306, 308, 317, 335, 337, 341, 345, 374, 387]}}, "density_of_states": {"bin_width_cm-1": 20, "percent_of_modes": [0, 0, 1, 2, 6, 5, 8, 6, 6, 7, 7, 11, 11, 8, 8, 6, 4, 2, 1, 0]}, "mean_frequency_cm-1": 212, "mean_frequency_by_element_cm-1": {"La": 118, "Sc": 199, "S": 235}, "debye_temperature_of_the_mean_frequency_K": 407, "widest_gap_cm-1": 0, "zero_point_energy_meV_per_atom": 39.5, "vibrational_free_energy_meV_per_atom": {"50 K": 39, "100 K": 37, "200 K": 23, "298 K": -1, "600 K": -115, "1000 K": -327}, "vibrational_entropy_J_per_K_mol_atoms": {"50 K": 1.7, "100 K": 7.3, "200 K": 18.9, "298 K": 27.6, "600 K": 44.1, "1000 K": 56.7}, "isochoric_heat_capacity_J_per_K_mol_atoms": {"50 K": 4.2, "100 K": 12.5, "200 K": 20.3, "298 K": 22.7, "600 K": 24.3, "1000 K": 24.7}, "isochoric_specific_heat_at_298_K_J_per_g_K": 0.486, "mean_on_site_force_constant_N_per_m": {"La": 134, "Sc": 121, "S": 112}, "rms_displacement_along_one_axis_at_298_K_Å": {"La": 0.078, "Sc": 0.088, "S": 0.084}, "rms_displacement_along_one_axis_at_0_K_Å": {"La": 0.035, "Sc": 0.048, "S": 0.05}, "rms_displacement_by_axis_at_298_K_Å": {"La": {"a": 0.083, "b": 0.069, "c": 0.08}, "Sc": {"a": 0.092, "b": 0.085, "c": 0.089}, "S": {"a": 0.085, "b": 0.083, "c": 0.084}}}, "structure": {"cell": {"a": 10.72, "b": 3.838, "c": 10.926, "beta": 109.42}, "sites": [["La", "2e", 0.0553, 0.25, 0.2008], ["Sc", "2e", 0.1612, 0.25, 0.5912], ["Sc", "2e", 0.4513, 0.25, 0.3364], ["Sc", "2e", 0.6766, 0.25, 0.9986], ["S", "2e", 0.1286, 0.25, 0.9649], ["S", "2e", 0.3892, 0.25, 0.5536], ["S", "2e", 0.477, 0.25, 0.1117], ["S", "2e", 0.7189, 0.25, 0.7654], ["S", "2e", 0.7952, 0.25, 0.252], ["S", "2e", 0.9189, 0.25, 0.5847]], "relaxed_in": "r²SCAN", "starting_structure": "a calculated one from the Alexandria database"}, "ground_state": {"method": "r²SCAN", "program": "dft", "energy_above_hull_meV_per_atom": 32, "magnetic_order": "none"}, "notes_on_the_results": {"notes": ["The zone's boundary is listed only where a wave doubles the cell. The softest mode there has 46% of its kinetic energy on La, 32% on S and 22% on Sc, and moves the atoms mostly along c.", "The spectrum has no gap wider than 6 cm⁻¹.", "The remaining notes are on the crystal's structure and ground state.", "At its size, the gap in r²SCAN is typically 20 to 40% too narrow, by our tests, and can be under half the real one."]}, "run_times": {"this_property": ["r²SCAN single point, 161 runs: from 20 s (20 atoms, 144 k-points) to 3.7 min (40 atoms, 72 k-points) on 16 vCPUs, summing to 3.8 h.", "r²SCAN DFPT permittivity and Born charges with their ground state (20 atoms, 56 k-points, further k-points of its own for the field's response): 1.9 min on 16 vCPUs (Intel Xeon).", "phonopy, phonon spectrum and thermal properties from given force constants (20 atoms): 5 s on 4 vCPUs (AMD EPYC).", "phonopy, phonon density of states from given force constants (20 atoms): 3 s on 4 vCPUs (AMD EPYC).", "phonopy, phonon dispersion from given force constants (20 atoms): 1 s on 4 vCPUs (AMD EPYC).", "Together these used 62 vCPU-hours."]}}